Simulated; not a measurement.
{"formula": "NaRuOBr4", "space_group": "C2/m", "property": "a calculation that gave no result", "of": {"calculation": "the spins' linear response", "settings": {"transition": "Néel", "functional": "r2SCAN"}}, "method": {"name": "the spins' linear response, for the crystal as relaxed in r²SCAN+rVV10", "program": "dft"}, "notes": ["The remaining notes are on the crystal's structure and ground state.", "Without a U, r²SCAN+rVV10 can turn an insulating oxide or halide with moments into a metal.", "r²SCAN+rVV10 can give a metal moments that are too large, or that the real one lacks, and can choose the wrong order."], "caution": "The crystal's structure or ground state is in some doubt; see the notes after the results.", "structure": {"cell": {"a": 13.04, "b": 3.634, "c": 7.305, "beta": 107.86}, "sites": [["Na", "2a", 0, 0, 0], ["Ru", "2d", 0, 0.5, 0.5], ["O", "2c", 0, 0, 0.5], ["Br", "4i", 0.3545, 0, 0.1818], ["Br", "4i", 0.3648, 0, 0.6805]], "relaxed_in": "r²SCAN+rVV10", "starting_structure": "a calculated one, made by putting other elements into a structure from the Materials Project or the Crystallography Open Database and relaxing it with the learned potential PET-OMat"}, "ground_state": {"method": "r²SCAN+rVV10", "program": "dft", "energy_above_hull_meV_per_atom": 66, "magnetic_order": "antiferromagnetic", "kind_of_order_is_decided_in_this_method": false}, "notes_on_the_results": {"notes": ["The calculation in r²SCAN gave no ordering temperature. In this calculation the moments die, so there is nothing to couple.", "The remaining notes are on the crystal's structure and ground state.", "The magnetic order is undecided, since the lowest states are too close to rank with confidence."]}, "run_times": {"this_calculation": ["r²SCAN single point (14 atoms, 48 k-points, spin-polarised, light settings): 26 s on 4 vCPUs (Intel Xeon)."]}}